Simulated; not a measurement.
{"formula": "Y2GaAl3", "space_group": "Pmm2", "property": "relaxed structure and formation energy", "method": {"name": "r²SCAN", "program": "dft", "known_error": "On alloys and other crystals with few anions or none in our tests, it missed measured formation enthalpies by 0.05 eV per atom and volumes by 1.5% on average. Its competing phases and elements may have used any of our builds. Put on one zero, their energies agreed within 0.13 meV per atom in nine of ten, but about one magnetic run in fifty ended in another state."}, "notes": ["A learned potential took the relaxation's first steps, and DFT finished it. No distortion of lower symmetry was looked for, except any that an order of spins or orbitals brings, so the crystal may be unstable against one.", "The hull is built from a list of measured and predicted phases of these elements, in the same method. Most of those were relaxed by a learned potential and then loosely by DFT, which in a few left the potential's cell as it was.", "In our tests the cohesive energies of 22 transition metals missed by 0.4 eV per atom on average, and a compound carries its elements' errors in proportion.", "The states at the Fermi level are averaged over about 0.1 eV.", "A label such as Y1 counts that element's sites, in the structure's order.", "The formation energy is relative to hcp Y (ferromagnetic in r²SCAN, unlike the real metal; the moments lower that metal by about 40 meV per Y atom), α-Ga and fcc Al.", "Our list of phases has no other structure of this formula, so none was compared."], "structure": {"cell": {"a": 3.62, "b": 4.458, "c": 7.725}, "sites": [["Y", "1a", 0, 0, 0], ["Y", "1b", 0, 0.5, 0.4966], ["Ga", "1c", 0.5, 0, 0.3322], ["Al", "1c", 0.5, 0, 0.6628], ["Al", "1d", 0.5, 0.5, 0.1667], ["Al", "1d", 0.5, 0.5, 0.831]], "relaxed_in": "r²SCAN", "before_relaxation": {"source": "a calculated one from the Alexandria database", "space_group": "Pmm2", "cell": {"a": 3.52, "b": 4.534, "c": 7.818}, "sites": [["Y", "1a", 0, 0, 0], ["Y", "1b", 0, 0.5, 0.4975], ["Ga", "1c", 0.5, 0, 0.3326], ["Al", "1c", 0.5, 0, 0.6643], ["Al", "1d", 0.5, 0.5, 0.1663], ["Al", "1d", 0.5, 0.5, 0.831]]}}, "values": {"formation_energy_eV_per_atom": -0.594, "energy_above_hull_meV_per_atom": 35, "cohesive_energy_eV_per_atom": 4.24, "band_gap_eV": 0.0, "states_at_fermi_level_per_eV_per_atom": 0.38, "unenhanced_sommerfeld_coefficient_mJ_per_K2_per_mol_of_atoms": 0.89, "density_g_per_cm3": 4.37, "volume_Å3_per_atom": 20.78, "magnetic_order": "none", "dimensions_of_bonding": 3, "is_polar": true, "nearest_neighbours_Å": {"Ga–Al": 2.55, "Al–Al": 2.58, "Y–Al": 3.13, "Y–Ga": 3.14}, "neighbours": {"Y1": "2 Ga at 3.14 Å, 10 Al (8 at 3.15 and 2 at 3.17 Å) and 2 Y at 3.62 Å", "Y2": "8 Al (2 at 3.13 and 6 at 3.15 Å), 4 Ga at 3.14 Å and 2 Y at 3.62 Å", "Ga": "3 Al (1 at 2.55 and 2 at 2.57 Å) and 6 Y at 3.14 Å", "Al1": "1 Ga at 2.55 Å, 2 Al at 2.58 Å and 6 Y (4 at 3.15 and 2 at 3.17 Å)", "Al2": "2 Ga at 2.57 Å, 1 Al at 2.59 Å and 6 Y (2 at 3.13 and 4 at 3.15 Å)", "Al3": "3 Al (2 at 2.58 and 1 at 2.59 Å) and 6 Y at 3.15 Å"}, "shortest_distances_of_other_pairs_Å": {"Ga–Ga": 3.62}, "lowest_mixture_of_other_formulas": [{"formula": "YAl2", "space_group": "Fd-3m", "share_of_atoms": 0.75, "formation_energy_eV_per_atom": -0.581, "structure_is_from": "the Materials Project"}, {"formula": "YGa2", "space_group": "P6/mmm", "share_of_atoms": 0.25, "formation_energy_eV_per_atom": -0.773, "structure_is_from": "the Materials Project"}], "energy_above_that_mixture_meV_per_atom": 35}, "notes_on_the_results": {"notes": ["The relaxed crystal is itself among the listed phases, one from Alexandria.", "No lower state came from starting with parallel spins."]}, "run_times": {"relaxation_and_ground_state": ["The learned potential PET-MAD, first guess at the structure, which DFT may not use (6 atoms): 14 s on 4 vCPUs (AMD EPYC).", "r²SCAN single point, 5 runs (6 atoms): from 6 s (252 k-points, light settings) to 18 s (720 k-points) on 4 vCPUs (AMD EPYC), summing to 56 s.", "r²SCAN relaxation (6 atoms, 320 k-points, 6 steps): 18 s on 4 vCPUs (AMD EPYC).", "r²SCAN relaxation (6 atoms, 720 k-points, 5 steps): 11 s on 16 vCPUs (AMD EPYC).", "r²SCAN single point with band energies (6 atoms, 360 k-points, bands at 293 k-points): 8 s on 16 vCPUs (AMD EPYC).", "Together these used 11 vCPU-minutes."]}}